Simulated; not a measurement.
{"material": "amorphous Ta₀.₉Al₀.₁O₂.₄ on Si", "family": "amorphous insulators on silicon, germanium and other cubic channels", "design": {"channel": "Si", "host": "Ta", "guest": "Al", "share": 0.1, "nitrogen": 0}, "what": "one periodic stack of amorphous Ta₀.₉Al₀.₁O₂.₄ and Si(001), with two interfaces", "formula": "Al3Ta29O93Si88", "method": "A stack is periodic, with two abrupt interfaces on Si(001), and has no native oxide, interlayer, hydrogen or fixed charge. The insulator has just enough extra anions to take the electrons of the faces' cut bonds. The insulator was melted and quenched between the faces by the learned potential PET-MAD, with every mass set to 25 u, under restraints that keep the channel whole, its back bonds free of anions, the anions apart and the film unpolarised. Then r²SCAN relaxed it for up to about eight steps at one k-point, with the channel's inner planes held, and lined up the two sides by the potentials at their atoms. The insulator's edges are medians over 6 cells of the glass alone, which PET-MAD quenched and r²SCAN relaxed. They are from PBE0 with 1/ε∞ of exact exchange, in one snapshot of PET-MAD's zero-point and 300 K vibrations. The channel's edges are HSE06's at r²SCAN's lattice, with the valence edge raised as spin–orbit coupling raises r²SCAN's. The code is our DFT code, but for the channel's lattice and spin–orbit shift and the glass's ε∞, which are VASP's.", "check_against_measurements": {"summary": "This method failed its check, against internal photoemission from one group on 12 channels and photoemission from seven groups on silicon. Between channels, a change in the insulator's conduction edge over the channel's valence edge was 0.68 eV off (root mean square), where 0.5 was allowed and predicting no change gives 0.70. A change of insulator was 0.69 eV off for electrons, against 0.64, and 0.87 for holes, against 0.92. Without silica, both were about twice as far off as predicting no change. Against internal photoemission, the conduction edges of insulators other than silica lay 0.5 eV too low on silicon, on average, and 0.5 eV too high on germanium. Barriers for holes were 0.7 eV too high on average, and Al₂O₃'s and HfO₂'s on silicon 0.9 to 2.3 eV too high. Nine of the alloy channels weren't compared, SiGe among them. The channel's gap, which the barrier for electrons subtracts, is unchecked, as are the density, the permittivity and the bonds.", "properties": {}}, "caveats": ["The potential feels no long-range field, and it sets where the ions near the interface end up, and so the interface's dipole. Melting eight pairs again in r²SCAN moved their mean barriers by up to 0.7 eV, and the standard errors leave that out.", "A stack has a gap if r²SCAN gives it over 0.3 eV at its one k-point. The others are averaged in, and the mean is unsound if they are the majority.", "By our own rule, a cell is partly crystallised if its cations' strongest Bragg peak is over half a perfect crystal's. Glassy ones have 0.15 to 0.4 of it, and some lie between.", "The hybrid's gaps of these glasses can miss those of real films by about 2 eV either way. Silica's is 9.9 eV against a measured 8.9 (Afanas'ev and Stesmans, 2000)."], "against_photoemission": "This very pair wasn't compared. In the check's Ta₂O₅ on Si, the barrier for holes is 0.53 eV above one group's measured value. This design may miss by another amount.", "this_stack": {"electron_barrier_ev": 0.547, "hole_barrier_ev": 4.085, "r2scan_gap_at_one_k_point_ev": 0.722}, "mean_of_all_stacks": {"electron_barrier_ev": 0.734, "hole_barrier_ev": 3.897, "percent_with_a_gap": 90.0}, "partly_crystallised": false, "strongest_bragg_peak_of_the_cations": 0.217, "mean_atom_of_the_channel_faces": {"bonds_to_insulator_anions": 2.0, "bonds_to_insulator_cations": 0.0, "bonds_along_the_face": 0.0, "share_with_under_four_bonds": 0.0}, "largest_force_left_ev_angstrom": 0.096, "quench_ps": 13.8, "structure_from_learned_potential": {"lattice_angstrom": [[10.88, 0.0, 0.0], [0.0, 10.88, 0.0], [0.0, 0.0, 31.332]], "sites_fractional": [["Si", 0.9939, 0.9582, 0.4355], ["Si", 0.267, 0.2939, 0.4375], ["Si", 0.9898, 0.4803, 0.4346], ["Si", 0.2685, 0.7701, 0.4307], ["Si", 0.4822, 0.9715, 0.4304], ["Si", 0.78, 0.2745, 0.4356], ["Si", 0.4942, 0.4803, 0.4287], ["Si", 0.7575, 0.7808, 0.4309], ["Si", 0.1257, 0.3786, 0.3886], ["Si", 0.3684, 0.1292, 0.3968], ["Si", 0.1278, 0.8696, 0.3863], ["Si", 0.3787, 0.6248, 0.3903], ["Si", 0.6352, 0.369, 0.389], ["Si", 0.8868, 0.1214, 0.3966], ["Si", 0.6236, 0.8792, 0.3841], ["Si", 0.8723, 0.6252, 0.3945], ["Si", 0.0009, 0.2467, 0.3484], ["Si", 0.2516, 0.0057, 0.3481], ["Si", 0.9963, 0.7441, 0.3472], ["Si", 0.2514, 0.5036, 0.3466], ["Si", 0.4983, 0.2454, 0.3491], ["Si", 0.7566, 0.0086, 0.3476], ["Si", 0.4994, 0.7478, 0.3454], ["Si", 0.7532, 0.5024, 0.3476], ["Si", 0.125, 0.125, 0.3038], ["Si", 0.375, 0.375, 0.3038], ["Si", 0.125, 0.625, 0.3038], ["Si", 0.375, 0.875, 0.3038], ["Si", 0.625, 0.125, 0.3038], ["Si", 0.875, 0.375, 0.3038], ["Si", 0.625, 0.625, 0.3038], ["Si", 0.875, 0.875, 0.3038], ["Si", 0.0, 0.0, 0.2604], ["Si", 0.25, 0.25, 0.2604], ["Si", 0.0, 0.5, 0.2604], ["Si", 0.25, 0.75, 0.2604], ["Si", 0.5, 0.0, 0.2604], ["Si", 0.75, 0.25, 0.2604], ["Si", 0.5, 0.5, 0.2604], ["Si", 0.75, 0.75, 0.2604], ["Si", 0.125, 0.375, 0.217], ["Si", 0.375, 0.125, 0.217], ["Si", 0.125, 0.875, 0.217], ["Si", 0.375, 0.625, 0.217], ["Si", 0.625, 0.375, 0.217], ["Si", 0.875, 0.125, 0.217], ["Si", 0.625, 0.875, 0.217], ["Si", 0.875, 0.625, 0.217], ["Si", 0.0, 0.25, 0.1736], ["Si", 0.25, 0.0, 0.1736], ["Si", 0.0, 0.75, 0.1736], ["Si", 0.25, 0.5, 0.1736], ["Si", 0.5, 0.25, 0.1736], ["Si", 0.75, 0.0, 0.1736], ["Si", 0.5, 0.75, 0.1736], ["Si", 0.75, 0.5, 0.1736], ["Si", 0.125, 0.125, 0.1302], ["Si", 0.375, 0.375, 0.1302], ["Si", 0.125, 0.625, 0.1302], ["Si", 0.375, 0.875, 0.1302], ["Si", 0.625, 0.125, 0.1302], ["Si", 0.875, 0.375, 0.1302], ["Si", 0.625, 0.625, 0.1302], ["Si", 0.875, 0.875, 0.1302], ["Si", 0.9984, 0.0005, 0.0876], ["Si", 0.2436, 0.2553, 0.0871], ["Si", 0.0006, 0.4987, 0.0841], ["Si", 0.2496, 0.7473, 0.0853], ["Si", 0.4992, 0.9986, 0.0865], ["Si", 0.7505, 0.2497, 0.0852], ["Si", 0.4998, 0.497, 0.0857], ["Si", 0.7478, 0.7507, 0.087], ["Si", 0.1198, 0.3688, 0.0381], ["Si", 0.3681, 0.1256, 0.047], ["Si", 0.1199, 0.8741, 0.0443], ["Si", 0.3665, 0.6132, 0.0411], ["Si", 0.6257, 0.3723, 0.0408], ["Si", 0.8743, 0.1206, 0.0424], ["Si", 0.6166, 0.8677, 0.0422], ["Si", 0.8716, 0.6272, 0.043], ["Si", 0.016, 0.2161, 0.995], ["Si", 0.2279, 0.0189, 0.0038], ["Si", 0.9748, 0.7741, 1.0], ["Si", 0.2702, 0.4654, 0.9933], ["Si", 0.4752, 0.2584, 0.0021], ["Si", 0.7641, 0.9739, 0.0018], ["Si", 0.5099, 0.7173, 0.9993], ["Si", 0.7289, 0.5242, 0.9989], ["O", 0.8842, 0.3784, 0.4478], ["O", 0.3153, 0.1272, 0.7079], ["O", 0.1759, 0.0719, 0.7706], ["O", 0.3948, 0.3815, 0.7341], ["O", 0.5816, 0.7537, 0.7967], ["Ta", 0.5929, 0.8681, 0.5178], ["O", 0.2453, 0.0042, 0.6272], ["O", 0.7285, 0.239, 0.4839], ["O", 0.9004, 0.6602, 0.6027], ["O", 0.6989, 0.0248, 0.9583], ["O", 0.9216, 0.1547, 0.866], ["Al", 0.545, 0.4291, 0.7573], ["O", 0.1949, 0.7295, 0.4741], ["O", 0.7203, 0.0782, 0.7973], ["Ta", 0.809, 0.8024, 0.5831], ["O", 0.567, 0.3793, 0.8102], ["O", 0.5542, 0.5287, 0.4726], ["Ta", 0.7073, 0.6979, 0.76], ["Ta", 0.5425, 0.5869, 0.5298], ["O", 0.6478, 0.5219, 0.8838], ["Ta", 0.0696, 0.9726, 0.6298], ["O", 0.0674, 0.8484, 0.7426], ["O", 0.8717, 0.3987, 0.8762], ["O", 0.4439, 0.7535, 0.9537], ["O", 0.2362, 0.4355, 0.8178], ["O", 0.3805, 0.3651, 0.9859], ["O", 0.6909, 0.3426, 0.6564], ["O", 0.6213, 0.278, 0.5764], ["Ta", 0.3504, 0.8563, 0.9174], ["O", 0.8739, 0.4054, 0.7128], ["O", 0.3937, 0.4249, 0.8824], ["O", 0.2363, 0.5697, 0.6343], ["O", 0.8767, 0.6578, 0.8907], ["Ta", 0.0222, 0.0268, 0.748], ["O", 0.4553, 0.1452, 0.7883], ["O", 0.2347, 0.6728, 0.7912], ["Ta", 0.352, 0.0389, 0.7606], ["O", 0.6937, 0.003, 0.8748], ["O", 0.1413, 0.3713, 0.5664], ["Ta", 0.8506, 0.0146, 0.849], ["O", 0.6757, 0.7654, 0.4733], ["O", 0.3921, 0.3753, 0.4383], ["O", 0.0425, 0.0143, 0.686], ["Ta", 0.7445, 0.3191, 0.5379], ["O", 0.1776, 0.3913, 0.7156], ["O", 0.2974, 0.621, 0.7142], ["O", 0.8688, 0.8751, 0.9868], ["O", 0.9306, 0.9028, 0.8843], ["O", 0.4918, 0.511, 0.6622], ["O", 0.1194, 0.3225, 0.8878], ["Ta", 0.0208, 0.7458, 0.8938], ["Ta", 0.1071, 0.8116, 0.5197], ["Ta", 0.0217, 0.4812, 0.6999], ["Ta", 0.6177, 0.1231, 0.7561], ["O", 0.3531, 0.8835, 0.7861], ["Ta", 0.4053, 0.7261, 0.8075], ["O", 0.0349, 0.7311, 0.9551], ["O", 0.9541, 0.2537, 0.951], ["O", 0.515, 0.4981, 0.5813], ["Al", 0.9613, 0.2864, 0.8967], ["O", 0.1114, 0.7962, 0.6257], ["O", 0.7012, 0.0885, 0.7003], ["Al", 0.8043, 0.5176, 0.902], ["O", 0.6195, 0.6224, 0.9862], ["O", 0.4326, 0.5607, 0.784], ["Ta", 0.0357, 0.2809, 0.605], ["O", 0.8726, 0.8725, 0.4416], ["O", 0.4867, 0.9757, 0.6389], ["O", 0.4726, 0.958, 0.5527], ["Ta", 0.8041, 0.2464, 0.6943], ["Ta", 0.2648, 0.5006, 0.7644], ["Ta", 0.0722, 0.632, 0.6164], ["O", 0.0114, 0.6391, 0.6815], ["O", 0.61, 0.2342, 0.8859], ["Ta", 0.5979, 0.8981, 0.6763], ["O", 0.9072, 0.2276, 0.6487], ["O", 0.0564, 0.1144, 0.5921], ["O", 0.9272, 0.9754, 0.7943], ["O", 0.0478, 0.7802, 0.831], ["O", 0.898, 0.3071, 0.5639], ["Ta", 0.3776, 0.6384, 0.6628], ["O", 0.4005, 0.7427, 0.8649], ["O", 0.3727, 0.8731, 0.4422], ["O", 0.1192, 0.5972, 0.8766], ["O", 0.7947, 0.4832, 0.9561], ["O", 0.1272, 0.1165, 0.9848], ["O", 0.6429, 0.2894, 0.7391], ["O", 0.6467, 0.5504, 0.7406], ["O", 0.2185, 0.8873, 0.5545], ["O", 0.4244, 0.2808, 0.6434], ["O", 0.92, 0.1654, 0.7348], ["Ta", 0.5551, 0.3906, 0.8678], ["O", 0.5614, 0.9896, 0.474], ["Ta", 0.2988, 0.282, 0.686], ["O", 0.3807, 0.7538, 0.6133], ["O", 0.3495, 0.5201, 0.5211], ["Ta", 0.5534, 0.3799, 0.6244], ["O", 0.4927, 0.7665, 0.686], ["O", 0.0764, 0.5431, 0.7579], ["O", 0.7317, 0.9293, 0.5456], ["O", 0.0237, 0.4457, 0.6382], ["O", 0.9115, 0.9223, 0.6112], ["Ta", 0.5899, 0.083, 0.9159], ["Ta", 0.3662, 0.9154, 0.5971], ["O", 0.4523, 0.989, 0.8974], ["O", 0.4653, 0.7368, 0.5186], ["O", 0.1933, 0.8334, 0.8989], ["Ta", 0.1899, 0.471, 0.5201], ["O", 0.7107, 0.4784, 0.5299], ["O", 0.174, 0.2588, 0.6474], ["O", 0.3005, 0.9539, 0.9645], ["O", 0.9451, 0.8009, 0.5377], ["O", 0.5078, 0.9908, 0.7308], ["O", 0.1232, 0.6284, 0.5546], ["O", 0.6976, 0.8377, 0.6329], ["O", 0.0689, 0.9476, 0.4809], ["O", 0.6645, 0.708, 0.5552], ["Ta", 0.0514, 0.716, 0.7789], ["O", 0.0662, 0.5172, 0.4775], ["Ta", 0.2143, 0.4581, 0.8839], ["O", 0.5119, 0.1795, 0.9599], ["O", 0.211, 0.3196, 0.485], ["O", 0.8727, 0.6805, 0.7764], ["O", 0.2303, 0.4987, 0.9447], ["O", 0.7145, 0.8212, 0.7206]]}, "structure_after_r2scan": {"lattice_angstrom": [[10.88, 0.0, 0.0], [0.0, 10.88, 0.0], [0.0, 0.0, 31.332]], "sites_fractional": [["Si", 0.9917, 0.962, 0.4349], ["Si", 0.2725, 0.2984, 0.4368], ["Si", 0.9907, 0.4833, 0.4355], ["Si", 0.2712, 0.7745, 0.4311], ["Si", 0.4821, 0.9753, 0.4294], ["Si", 0.7835, 0.2782, 0.4358], ["Si", 0.4961, 0.4844, 0.4277], ["Si", 0.7579, 0.7838, 0.4312], ["Si", 0.1269, 0.3816, 0.3895], ["Si", 0.3694, 0.1323, 0.3968], ["Si", 0.128, 0.872, 0.387], ["Si", 0.3782, 0.6273, 0.3906], ["Si", 0.638, 0.372, 0.3893], ["Si", 0.8873, 0.1246, 0.3968], ["Si", 0.6242, 0.8809, 0.3843], ["Si", 0.8728, 0.6275, 0.3957], ["Si", 0.0027, 0.2489, 0.3484], ["Si", 0.2527, 0.0066, 0.348], ["Si", 0.9973, 0.7451, 0.3475], ["Si", 0.252, 0.5049, 0.3465], ["Si", 0.5003, 0.2478, 0.349], ["Si", 0.7574, 0.0094, 0.3475], ["Si", 0.5002, 0.7491, 0.3453], ["Si", 0.7556, 0.5044, 0.3475], ["Si", 0.125, 0.125, 0.3038], ["Si", 0.375, 0.375, 0.3038], ["Si", 0.125, 0.625, 0.3038], ["Si", 0.375, 0.875, 0.3038], ["Si", 0.625, 0.125, 0.3038], ["Si", 0.875, 0.375, 0.3038], ["Si", 0.625, 0.625, 0.3038], ["Si", 0.875, 0.875, 0.3038], ["Si", 0.0, 0.0, 0.2604], ["Si", 0.25, 0.25, 0.2604], ["Si", 0.0, 0.5, 0.2604], ["Si", 0.25, 0.75, 0.2604], ["Si", 0.5, 0.0, 0.2604], ["Si", 0.75, 0.25, 0.2604], ["Si", 0.5, 0.5, 0.2604], ["Si", 0.75, 0.75, 0.2604], ["Si", 0.125, 0.375, 0.217], ["Si", 0.375, 0.125, 0.217], ["Si", 0.125, 0.875, 0.217], ["Si", 0.375, 0.625, 0.217], ["Si", 0.625, 0.375, 0.217], ["Si", 0.875, 0.125, 0.217], ["Si", 0.625, 0.875, 0.217], ["Si", 0.875, 0.625, 0.217], ["Si", 0.0, 0.25, 0.1736], ["Si", 0.25, 0.0, 0.1736], ["Si", 0.0, 0.75, 0.1736], ["Si", 0.25, 0.5, 0.1736], ["Si", 0.5, 0.25, 0.1736], ["Si", 0.75, 0.0, 0.1736], ["Si", 0.5, 0.75, 0.1736], ["Si", 0.75, 0.5, 0.1736], ["Si", 0.125, 0.125, 0.1302], ["Si", 0.375, 0.375, 0.1302], ["Si", 0.125, 0.625, 0.1302], ["Si", 0.375, 0.875, 0.1302], ["Si", 0.625, 0.125, 0.1302], ["Si", 0.875, 0.375, 0.1302], ["Si", 0.625, 0.625, 0.1302], ["Si", 0.875, 0.875, 0.1302], ["Si", 0.999, 0.0002, 0.0878], ["Si", 0.2442, 0.2552, 0.0875], ["Si", 0.0012, 0.499, 0.0848], ["Si", 0.2501, 0.7472, 0.0858], ["Si", 0.4999, 0.9985, 0.0871], ["Si", 0.7511, 0.2497, 0.0858], ["Si", 0.5005, 0.4969, 0.086], ["Si", 0.7482, 0.7511, 0.0872], ["Si", 0.1201, 0.37, 0.0387], ["Si", 0.3703, 0.1258, 0.0479], ["Si", 0.1222, 0.8742, 0.0447], ["Si", 0.3674, 0.6145, 0.0416], ["Si", 0.6283, 0.3733, 0.0413], ["Si", 0.875, 0.1219, 0.0429], ["Si", 0.6171, 0.8695, 0.0426], ["Si", 0.8742, 0.6281, 0.0436], ["Si", 0.0184, 0.2167, 0.9967], ["Si", 0.2298, 0.0206, 0.0054], ["Si", 0.9766, 0.7757, 0.0012], ["Si", 0.2728, 0.4649, 0.9955], ["Si", 0.4777, 0.2593, 0.004], ["Si", 0.7663, 0.9744, 0.0033], ["Si", 0.5127, 0.7178, 0.0009], ["Si", 0.7316, 0.5261, 0.0003], ["O", 0.8875, 0.3807, 0.4512], ["O", 0.326, 0.1382, 0.7064], ["O", 0.1851, 0.0796, 0.7684], ["O", 0.4035, 0.3871, 0.7347], ["O", 0.5924, 0.7567, 0.7973], ["Ta", 0.5941, 0.879, 0.5166], ["O", 0.2519, 0.012, 0.6291], ["O", 0.7301, 0.2402, 0.4839], ["O", 0.9059, 0.6671, 0.6042], ["O", 0.7038, 0.0269, 0.9593], ["O", 0.9307, 0.1594, 0.8667], ["Al", 0.5525, 0.4349, 0.7578], ["O", 0.1994, 0.7355, 0.4758], ["O", 0.7279, 0.079, 0.7966], ["Ta", 0.8127, 0.8031, 0.58], ["O", 0.5739, 0.3851, 0.8106], ["O", 0.5536, 0.5395, 0.4716], ["Ta", 0.715, 0.704, 0.7591], ["Ta", 0.5447, 0.593, 0.5289], ["O", 0.6542, 0.5264, 0.8849], ["Ta", 0.0764, 0.9734, 0.6277], ["O", 0.0799, 0.8541, 0.7425], ["O", 0.8792, 0.4031, 0.8779], ["O", 0.4473, 0.756, 0.9549], ["O", 0.243, 0.4389, 0.8177], ["O", 0.3825, 0.3647, 0.9873], ["O", 0.6975, 0.3513, 0.6572], ["O", 0.6305, 0.284, 0.5761], ["Ta", 0.3561, 0.8609, 0.919], ["O", 0.8823, 0.409, 0.7148], ["O", 0.3992, 0.4307, 0.8831], ["O", 0.2408, 0.5716, 0.6358], ["O", 0.8831, 0.6611, 0.8916], ["Ta", 0.0315, 0.0318, 0.7463], ["O", 0.4635, 0.1478, 0.7876], ["O", 0.2435, 0.6787, 0.7915], ["Ta", 0.3608, 0.0447, 0.7585], ["O", 0.704, 0.0137, 0.8752], ["O", 0.1483, 0.3796, 0.5665], ["Ta", 0.8593, 0.021, 0.8487], ["O", 0.6761, 0.7708, 0.4744], ["O", 0.3987, 0.3779, 0.4411], ["O", 0.0419, 0.0139, 0.6837], ["Ta", 0.7509, 0.3255, 0.5364], ["O", 0.188, 0.3989, 0.7157], ["O", 0.3084, 0.6298, 0.7147], ["O", 0.87, 0.8754, 0.9878], ["O", 0.9382, 0.9066, 0.8834], ["O", 0.495, 0.5122, 0.6626], ["O", 0.1274, 0.3241, 0.8892], ["Ta", 0.0268, 0.7492, 0.8944], ["Ta", 0.1055, 0.8194, 0.5186], ["Ta", 0.0298, 0.4845, 0.7001], ["Ta", 0.6261, 0.1277, 0.7555], ["O", 0.365, 0.8899, 0.785], ["Ta", 0.4144, 0.7329, 0.8075], ["O", 0.0374, 0.7356, 0.9557], ["O", 0.9586, 0.2555, 0.9522], ["O", 0.5237, 0.5073, 0.5819], ["Al", 0.9685, 0.2904, 0.8983], ["O", 0.1165, 0.7976, 0.6295], ["O", 0.7119, 0.097, 0.6998], ["Al", 0.8099, 0.5213, 0.9035], ["O", 0.6217, 0.6235, 0.9873], ["O", 0.4403, 0.5666, 0.7845], ["Ta", 0.0406, 0.2875, 0.6039], ["O", 0.8719, 0.8755, 0.4439], ["O", 0.4917, 0.978, 0.6381], ["O", 0.47, 0.9666, 0.5521], ["Ta", 0.8125, 0.2539, 0.6943], ["Ta", 0.273, 0.5051, 0.7651], ["Ta", 0.077, 0.6351, 0.6158], ["O", 0.0174, 0.6424, 0.6839], ["O", 0.6139, 0.2421, 0.8879], ["Ta", 0.6063, 0.9014, 0.6744], ["O", 0.9149, 0.237, 0.6485], ["O", 0.0644, 0.1234, 0.5916], ["O", 0.9399, 0.9843, 0.7939], ["O", 0.0535, 0.7794, 0.8309], ["O", 0.904, 0.318, 0.564], ["Ta", 0.3829, 0.6414, 0.6624], ["O", 0.4084, 0.7503, 0.8646], ["O", 0.3755, 0.8763, 0.4445], ["O", 0.126, 0.6002, 0.8783], ["O", 0.7995, 0.4874, 0.9575], ["O", 0.1297, 0.1176, 0.9861], ["O", 0.6518, 0.2947, 0.7401], ["O", 0.6533, 0.5562, 0.7407], ["O", 0.205, 0.8969, 0.558], ["O", 0.4333, 0.2843, 0.6413], ["O", 0.9298, 0.1713, 0.7339], ["Ta", 0.5611, 0.3968, 0.8682], ["O", 0.5625, 0.998, 0.4733], ["Ta", 0.3085, 0.2921, 0.6842], ["O", 0.3806, 0.7608, 0.6138], ["O", 0.3549, 0.5268, 0.5222], ["Ta", 0.5622, 0.3849, 0.6234], ["O", 0.5047, 0.7683, 0.684], ["O", 0.0852, 0.5475, 0.7584], ["O", 0.7323, 0.9367, 0.5455], ["O", 0.028, 0.4541, 0.6379], ["O", 0.923, 0.9262, 0.6058], ["Ta", 0.5964, 0.0883, 0.9172], ["Ta", 0.3677, 0.9221, 0.5971], ["O", 0.4602, 0.9927, 0.8991], ["O", 0.4695, 0.7453, 0.521], ["O", 0.1999, 0.8343, 0.9], ["Ta", 0.1954, 0.4742, 0.519], ["O", 0.7112, 0.4833, 0.5286], ["O", 0.1802, 0.2691, 0.6471], ["O", 0.3038, 0.9574, 0.9656], ["O", 0.9419, 0.7934, 0.5342], ["O", 0.5155, 0.9989, 0.7283], ["O", 0.1269, 0.6352, 0.5562], ["O", 0.7093, 0.8451, 0.6318], ["O", 0.0676, 0.9547, 0.4812], ["O", 0.6718, 0.711, 0.5561], ["Ta", 0.0596, 0.7203, 0.7781], ["O", 0.0674, 0.5232, 0.4787], ["Ta", 0.2206, 0.4611, 0.886], ["O", 0.517, 0.1811, 0.9616], ["O", 0.2166, 0.3254, 0.4853], ["O", 0.8802, 0.6895, 0.7759], ["O", 0.2329, 0.499, 0.9465], ["O", 0.7201, 0.8296, 0.7203]]}, "definitions": "The barrier for holes is the channel's valence edge less the insulator's, and that for electrons is the insulator's conduction edge less the channel's. By our own rule, the glass's valence edge passes over one filled level for every 20 anions, which in oxides usually puts it 0.2 to 0.7 eV under the highest, and with nitrogen can put it further. Its conduction edge passes over up to as many empty levels that are spread over fewer than ten atoms.", "run_times": ["r²SCAN and HSE06 on the channel's crystal in our DFT code (8 atoms): 26 s on 16 vCPUs (Intel Xeon).", "melt, quench and vibrations of the glass with PET-MAD, 6 runs (102 atoms): 797 to 1,451 s each on 4 vCPUs (AMD EPYC, Intel Xeon).", "r²SCAN relaxation of the glass in our DFT code, 6 runs (102 atoms): 92 to 294 s each on 16 vCPUs (AMD EPYC).", "levels of the glass in our DFT code, once with HSE06 and twice with dielectric-dependent PBE0, 6 runs (102 atoms): 207 to 438 s each on 16 vCPUs (AMD EPYC, Intel Xeon).", "melt and quench of the insulator on the channel with PET-MAD, 10 runs (213 atoms): 457 to 1,401 s each on 16 vCPUs (AMD EPYC, Intel Xeon).", "r²SCAN relaxation of the stack in our DFT code, 10 runs (213 atoms): 95 to 152 s each on 16 vCPUs (AMD EPYC, Intel Xeon)."]}